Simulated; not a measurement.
{"material": "amorphous Tm₀.₇Al₀.₃O₁.₂₉N₀.₁₄ on GaN", "family": "amorphous insulators on GaN and silicon carbide", "design": {"channel": "GaN", "host": "Tm", "guest": "Al", "share": 0.3, "nitrogen": 0.1}, "what": "one periodic stack of amorphous Tm₀.₇Al₀.₃O₁.₂₉N₀.₁₄ and GaN(0001), with two interfaces", "formula": "Al14Ga120Tm32H18N128O66", "method": "Quenched from the melt with the learned potential PET-MAD, and partly relaxed in r²SCAN (our DFT code) with the channel's inner planes held. The barriers use this stack's line-up, HSE06 edges for the channel, and dielectric-dependent PBE0 edges for the vibrating glass. The channel is two mirrored halves, whose backs are capped with hydrogen and face each other across a gap.", "check_against_measurements": {"summary": "Barriers for holes were compared with 18 photoemission values from three groups, mostly of simple oxides on GaN. A change of insulator within one group's values was 0.63 eV off, against 1.03 eV for predicting no change, but among the metal oxides alone it was hardly better than predicting no change. Barriers for electrons failed the same check (1.6 eV off, no better than no change), and oxynitrides, the interface's own dipole and the other properties are unchecked.", "properties": {"barrier for holes": {"bar": "missed, with an error in a change of 0.63 eV, where 0.5 was allowed and predicting no change gives 1.03", "least_change_taken_as_resolved": "0.65 eV"}}, "failed": {"barrier for electrons": "an error in a change of 1.63 eV, against a bar of 0.50 and 1.60 for predicting no change"}}, "known_limit": "Against 12 measured cases on GaN and SiC, ten of this method's conduction edges were within about 0.8 eV, as often high as low. MgO's was about 3 eV too low, and that of an oxide of Al and Ti 1.5 eV too high. So a change in the barrier for electrons between insulators was no better than predicting none. Where our DFT code holds a lanthanide's 4f shell in the core, it uses pslibrary's PAW files with an added f projector. That projector was set by agreement with VASP, so a repeat in VASP isn't wholly independent.", "caveats": ["The learned potential treated Tm as Lu. DFT has Tm with its 4f shell in the core, so the edges leave out any 4f levels.", "By our own rule, a cell is partly crystallised if its cations' strongest Bragg peak is over half a perfect crystal's. Glassy ones have 0.15 to 0.4 of it, and some lie between.", "The hybrid's gaps of these glasses can miss those of real films by about 2 eV either way. Silica's is 9.9 eV against a measured 8.9 (Afanas'ev and Stesmans, 2000), and MgO's barriers on GaN are 2.3 eV for holes and 0.1 for electrons, against a measured 1.2 and 2.8 (Supardan and colleagues, 2019)."], "quench_ps": 13.8, "partly_crystallised": false, "strongest_bragg_peak_of_the_cations": 0.273, "barriers_ev": {"electrons": 1.272, "holes": 0.659}, "r2scan_gap_at_one_k_point_ev": 2.007, "largest_force_left_ev_angstrom": 0.269, "structure_from_learned_potential": {"lattice_angstrom": [[9.567, 5.524, 0.0], [-9.567, 5.524, 0.0], [0.0, 0.0, 45.483]], "sites_fractional": [["Ga", 0.9921, 0.4947, 0.6174], ["Ga", 0.1603, 0.83, 0.6164], ["Ga", 0.9989, 0.0017, 0.6152], ["Ga", 0.1661, 0.3424, 0.615], ["Ga", 0.3279, 0.664, 0.6166], ["Ga", 0.3334, 0.1651, 0.6167], ["Ga", 0.5019, 0.4998, 0.6166], ["Ga", 0.6663, 0.8326, 0.6176], ["Ga", 0.4971, 0.0002, 0.6184], ["Ga", 0.6614, 0.3331, 0.616], ["Ga", 0.8319, 0.6658, 0.6181], ["Ga", 0.831, 0.1639, 0.6137], ["N", 0.1609, 0.662, 0.6028], ["N", 0.3295, 0.9967, 0.6033], ["N", 0.1681, 0.172, 0.6034], ["N", 0.3369, 0.5035, 0.6023], ["N", 0.4965, 0.8331, 0.6038], ["N", 0.4968, 0.3318, 0.6024], ["N", 0.6682, 0.6669, 0.6027], ["N", 0.8311, 0.9978, 0.6016], ["N", 0.6608, 0.1656, 0.6024], ["N", 0.8286, 0.4997, 0.6029], ["N", 0.9958, 0.8322, 0.6027], ["N", 0.9969, 0.3332, 0.6014], ["Ga", 0.166, 0.6658, 0.5599], ["Ga", 0.3332, 0.9994, 0.5601], ["Ga", 0.1673, 0.1676, 0.5599], ["Ga", 0.3345, 0.501, 0.5595], ["Ga", 0.4997, 0.8335, 0.5604], ["Ga", 0.4997, 0.3333, 0.5595], ["Ga", 0.6675, 0.6669, 0.56], ["Ga", 0.8328, 0.9992, 0.5592], ["Ga", 0.6651, 0.1663, 0.5596], ["Ga", 0.833, 0.5004, 0.5599], ["Ga", 0.9991, 0.8325, 0.5597], ["Ga", 0.9998, 0.3339, 0.559], ["N", 0.0, 0.5, 0.5457], ["N", 0.1667, 0.8333, 0.5457], ["N", 0.0, 0.0, 0.5457], ["N", 0.1667, 0.3333, 0.5457], ["N", 0.3333, 0.6667, 0.5457], ["N", 0.3333, 0.1667, 0.5457], ["N", 0.5, 0.5, 0.5457], ["N", 0.6667, 0.8333, 0.5457], ["N", 0.5, 0.0, 0.5457], ["N", 0.6667, 0.3333, 0.5457], ["N", 0.8333, 0.6667, 0.5457], ["N", 0.8333, 0.1667, 0.5457], ["Ga", 0.0, 0.5, 0.5027], ["Ga", 0.1667, 0.8333, 0.5027], ["Ga", 0.0, 0.0, 0.5027], ["Ga", 0.1667, 0.3333, 0.5027], ["Ga", 0.3333, 0.6667, 0.5027], ["Ga", 0.3333, 0.1667, 0.5027], ["Ga", 0.5, 0.5, 0.5027], ["Ga", 0.6667, 0.8333, 0.5027], ["Ga", 0.5, 0.0, 0.5027], ["Ga", 0.6667, 0.3333, 0.5027], ["Ga", 0.8333, 0.6667, 0.5027], ["Ga", 0.8333, 0.1667, 0.5027], ["N", 0.1667, 0.6667, 0.4886], ["N", 0.3333, 1.0, 0.4886], ["N", 0.1667, 0.1667, 0.4886], ["N", 0.3333, 0.5, 0.4886], ["N", 0.5, 0.8333, 0.4886], ["N", 0.5, 0.3333, 0.4886], ["N", 0.6667, 0.6667, 0.4886], ["N", 0.8333, 1.0, 0.4886], ["N", 0.6667, 0.1667, 0.4886], ["N", 0.8333, 0.5, 0.4886], ["N", 0.0, 0.8333, 0.4886], ["N", 1.0, 0.3333, 0.4886], ["Ga", 0.1667, 0.6667, 0.4456], ["Ga", 0.3333, 1.0, 0.4456], ["Ga", 0.1667, 0.1667, 0.4456], ["Ga", 0.3333, 0.5, 0.4456], ["Ga", 0.5, 0.8333, 0.4456], ["Ga", 0.5, 0.3333, 0.4456], ["Ga", 0.6667, 0.6667, 0.4456], ["Ga", 0.8333, 1.0, 0.4456], ["Ga", 0.6667, 0.1667, 0.4456], ["Ga", 0.8333, 0.5, 0.4456], ["Ga", 0.0, 0.8333, 0.4456], ["Ga", 1.0, 0.3333, 0.4456], ["N", 0.0, 0.5, 0.4315], ["N", 0.1667, 0.8333, 0.4315], ["N", 0.0, 0.0, 0.4315], ["N", 0.1667, 0.3333, 0.4315], ["N", 0.3333, 0.6667, 0.4315], ["N", 0.3333, 0.1667, 0.4315], ["N", 0.5, 0.5, 0.4315], ["N", 0.6667, 0.8333, 0.4315], ["N", 0.5, 0.0, 0.4315], ["N", 0.6667, 0.3333, 0.4315], ["N", 0.8333, 0.6667, 0.4315], ["N", 0.8333, 0.1667, 0.4315], ["Ga", 0.0, 0.5, 0.3885], ["Ga", 0.1667, 0.8333, 0.3885], ["Ga", 0.0, 0.0, 0.3885], ["Ga", 0.1667, 0.3333, 0.3885], ["Ga", 0.3333, 0.6667, 0.3885], ["Ga", 0.3333, 0.1667, 0.3885], ["Ga", 0.5, 0.5, 0.3885], ["Ga", 0.6667, 0.8333, 0.3885], ["Ga", 0.5, 0.0, 0.3885], ["Ga", 0.6667, 0.3333, 0.3885], ["Ga", 0.8333, 0.6667, 0.3885], ["Ga", 0.8333, 0.1667, 0.3885], ["N", 0.1667, 0.6667, 0.3744], ["N", 0.3333, 1.0, 0.3744], ["N", 0.1667, 0.1667, 0.3744], ["N", 0.3333, 0.5, 0.3744], ["N", 0.5, 0.8333, 0.3744], ["N", 0.5, 0.3333, 0.3744], ["N", 0.6667, 0.6667, 0.3744], ["N", 0.8333, 1.0, 0.3744], ["N", 0.6667, 0.1667, 0.3744], ["N", 0.8333, 0.5, 0.3744], ["N", 0.0, 0.8333, 0.3744], ["N", 1.0, 0.3333, 0.3744], ["H", 0.3333, 1.0, 0.352], ["H", 0.1667, 0.1667, 0.352], ["H", 0.3333, 0.5, 0.352], ["H", 0.5, 0.8333, 0.352], ["H", 0.6667, 0.6667, 0.352], ["H", 0.6667, 0.1667, 0.352], ["H", 0.8333, 0.5, 0.352], ["H", 0.0, 0.8333, 0.352], ["H", 1.0, 0.3333, 0.352], ["Ga", 0.0036, 0.5032, 0.002], ["Ga", 0.173, 0.8325, 0.0025], ["Ga", 0.0039, 0.9991, 0.9979], ["Ga", 0.1734, 0.3344, 0.9937], ["Ga", 0.3355, 0.661, 0.0006], ["Ga", 0.3353, 0.1652, 0.9999], ["Ga", 0.5023, 0.5001, 0.002], ["Ga", 0.6703, 0.8318, 0.9987], ["Ga", 0.5065, 0.0007, 0.0034], ["Ga", 0.6727, 0.3311, 0.0027], ["Ga", 0.8353, 0.6671, 0.001], ["Ga", 0.8379, 0.1693, 0.0003], ["N", 0.1711, 0.6656, 0.0152], ["N", 0.3375, 0.0006, 0.0148], ["N", 0.1679, 0.1677, 0.012], ["N", 0.3317, 0.4939, 0.0142], ["N", 0.5033, 0.8298, 0.0143], ["N", 0.5028, 0.3304, 0.0145], ["N", 0.6704, 0.6666, 0.0148], ["N", 0.8385, 0.0018, 0.0128], ["N", 0.6729, 0.1659, 0.0163], ["N", 0.8369, 0.5021, 0.0148], ["N", 0.0044, 0.8342, 0.0143], ["N", 0.0071, 0.3361, 0.0128], ["Ga", 0.1676, 0.6664, 0.0578], ["Ga", 0.3338, 0.0007, 0.0577], ["Ga", 0.1664, 0.1676, 0.0557], ["Ga", 0.3318, 0.498, 0.0568], ["Ga", 0.5007, 0.832, 0.0571], ["Ga", 0.4999, 0.3327, 0.0573], ["Ga", 0.6671, 0.667, 0.0574], ["Ga", 0.8341, 0.0001, 0.0563], ["Ga", 0.6681, 0.1667, 0.0583], ["Ga", 0.834, 0.5007, 0.0577], ["Ga", 0.0004, 0.8342, 0.0571], ["Ga", 0.0021, 0.3335, 0.0563], ["N", 0.0, 0.5, 0.0712], ["N", 0.1667, 0.8333, 0.0712], ["N", 0.0, 0.0, 0.0712], ["N", 0.1667, 0.3333, 0.0712], ["N", 0.3333, 0.6667, 0.0712], ["N", 0.3333, 0.1667, 0.0712], ["N", 0.5, 0.5, 0.0712], ["N", 0.6667, 0.8333, 0.0712], ["N", 0.5, 0.0, 0.0712], ["N", 0.6667, 0.3333, 0.0712], ["N", 0.8333, 0.6667, 0.0712], ["N", 0.8333, 0.1667, 0.0712], ["Ga", 0.0, 0.5, 0.1142], ["Ga", 0.1667, 0.8333, 0.1142], ["Ga", 0.0, 0.0, 0.1142], ["Ga", 0.1667, 0.3333, 0.1142], ["Ga", 0.3333, 0.6667, 0.1142], ["Ga", 0.3333, 0.1667, 0.1142], ["Ga", 0.5, 0.5, 0.1142], ["Ga", 0.6667, 0.8333, 0.1142], ["Ga", 0.5, 0.0, 0.1142], ["Ga", 0.6667, 0.3333, 0.1142], ["Ga", 0.8333, 0.6667, 0.1142], ["Ga", 0.8333, 0.1667, 0.1142], ["N", 0.1667, 0.6667, 0.1283], ["N", 0.3333, 1.0, 0.1283], ["N", 0.1667, 0.1667, 0.1283], ["N", 0.3333, 0.5, 0.1283], ["N", 0.5, 0.8333, 0.1283], ["N", 0.5, 0.3333, 0.1283], ["N", 0.6667, 0.6667, 0.1283], ["N", 0.8333, 1.0, 0.1283], ["N", 0.6667, 0.1667, 0.1283], ["N", 0.8333, 0.5, 0.1283], ["N", 0.0, 0.8333, 0.1283], ["N", 1.0, 0.3333, 0.1283], ["Ga", 0.1667, 0.6667, 0.1713], ["Ga", 0.3333, 1.0, 0.1713], ["Ga", 0.1667, 0.1667, 0.1713], ["Ga", 0.3333, 0.5, 0.1713], ["Ga", 0.5, 0.8333, 0.1713], ["Ga", 0.5, 0.3333, 0.1713], ["Ga", 0.6667, 0.6667, 0.1713], ["Ga", 0.8333, 1.0, 0.1713], ["Ga", 0.6667, 0.1667, 0.1713], ["Ga", 0.8333, 0.5, 0.1713], ["Ga", 0.0, 0.8333, 0.1713], ["Ga", 1.0, 0.3333, 0.1713], ["N", 0.0, 0.5, 0.1854], ["N", 0.1667, 0.8333, 0.1854], ["N", 0.0, 0.0, 0.1854], ["N", 0.1667, 0.3333, 0.1854], ["N", 0.3333, 0.6667, 0.1854], ["N", 0.3333, 0.1667, 0.1854], ["N", 0.5, 0.5, 0.1854], ["N", 0.6667, 0.8333, 0.1854], ["N", 0.5, 0.0, 0.1854], ["N", 0.6667, 0.3333, 0.1854], ["N", 0.8333, 0.6667, 0.1854], ["N", 0.8333, 0.1667, 0.1854], ["Ga", 0.0, 0.5, 0.2284], ["Ga", 0.1667, 0.8333, 0.2284], ["Ga", 0.0, 0.0, 0.2284], ["Ga", 0.1667, 0.3333, 0.2284], ["Ga", 0.3333, 0.6667, 0.2284], ["Ga", 0.3333, 0.1667, 0.2284], ["Ga", 0.5, 0.5, 0.2284], ["Ga", 0.6667, 0.8333, 0.2284], ["Ga", 0.5, 0.0, 0.2284], ["Ga", 0.6667, 0.3333, 0.2284], ["Ga", 0.8333, 0.6667, 0.2284], ["Ga", 0.8333, 0.1667, 0.2284], ["N", 0.1667, 0.6667, 0.2425], ["N", 0.3333, 1.0, 0.2425], ["N", 0.1667, 0.1667, 0.2425], ["N", 0.3333, 0.5, 0.2425], ["N", 0.5, 0.8333, 0.2425], ["N", 0.5, 0.3333, 0.2425], ["N", 0.6667, 0.6667, 0.2425], ["N", 0.8333, 1.0, 0.2425], ["N", 0.6667, 0.1667, 0.2425], ["N", 0.8333, 0.5, 0.2425], ["N", 0.0, 0.8333, 0.2425], ["N", 1.0, 0.3333, 0.2425], ["H", 0.3333, 1.0, 0.2649], ["H", 0.1667, 0.1667, 0.2649], ["H", 0.3333, 0.5, 0.2649], ["H", 0.5, 0.8333, 0.2649], ["H", 0.6667, 0.6667, 0.2649], ["H", 0.6667, 0.1667, 0.2649], ["H", 0.8333, 0.5, 0.2649], ["H", 0.0, 0.8333, 0.2649], ["H", 1.0, 0.3333, 0.2649], ["Tm", 0.9938, 0.4956, 0.7338], ["Tm", 0.8193, 0.7004, 0.7473], ["Al", 0.1527, 0.2462, 0.8177], ["O", 0.5314, 0.011, 0.9633], ["O", 0.0023, 0.9678, 0.9567], ["Al", 0.703, 0.1707, 0.7382], ["Tm", 0.4672, 0.3614, 0.8633], ["O", 0.5102, 0.4402, 0.9057], ["Al", 0.0041, 0.6549, 0.6759], ["O", 0.4629, 0.1657, 0.8562], ["O", 0.523, 0.5071, 0.6569], ["O", 0.6957, 0.7664, 0.7814], ["O", 0.0862, 0.5531, 0.7786], ["O", 0.6206, 0.4111, 0.782], ["Tm", 0.078, 0.7167, 0.8033], ["O", 0.1769, 0.8127, 0.9615], ["O", 0.4037, 0.7815, 0.7797], ["N", 0.6702, 0.8305, 0.6585], ["O", 0.4719, 0.3458, 0.7104], ["O", 0.3227, 0.9811, 0.7154], ["O", 0.3397, 0.6558, 0.9604], ["Tm", 0.1687, 0.7712, 0.8761], ["O", 0.4938, 0.0945, 0.7978], ["O", 0.8004, 0.1166, 0.8093], ["O", 0.8132, 0.1665, 0.6536], ["O", 0.2603, 0.8641, 0.8337], ["O", 0.0144, 0.0159, 0.6556], ["Tm", 0.3315, 0.3383, 0.7451], ["O", 0.5649, 0.1903, 0.9148], ["Tm", 0.9692, 0.45, 0.8608], ["O", 0.558, 0.9837, 0.8602], ["Tm", 0.6702, 0.9983, 0.6831], ["Tm", 0.1873, 0.9841, 0.9334], ["O", 0.8232, 0.5295, 0.7221], ["Tm", 0.6634, 0.4969, 0.6892], ["N", 0.1358, 0.2991, 0.7779], ["Tm", 0.1178, 0.2419, 0.9064], ["Tm", 0.9885, 0.1724, 0.7362], ["O", 0.1386, 0.8036, 0.6564], ["Al", 0.2604, 0.5127, 0.8576], ["O", 0.8672, 0.2763, 0.7527], ["Tm", 0.3938, 0.5337, 0.929], ["O", 0.1837, 0.5949, 0.8782], ["O", 0.6622, 0.6809, 0.7139], ["Al", 0.5139, 0.2397, 0.7744], ["N", 0.0676, 0.0488, 0.8259], ["Al", 0.8369, 0.823, 0.9436], ["O", 0.0727, 0.37, 0.7098], ["O", 0.4966, 0.4882, 0.9624], ["O", 0.3347, 0.1797, 0.7711], ["Al", 0.0126, 0.6751, 0.9464], ["O", 0.8717, 0.6512, 0.7904], ["O", 0.1695, 0.3681, 0.6559], ["Al", 0.4922, 0.0732, 0.8853], ["Al", 0.1309, 0.4889, 0.6778], ["Al", 0.6634, 0.1587, 0.9441], ["N", 0.1067, 0.3861, 0.8344], ["Tm", 0.1398, 0.9785, 0.7404], ["O", 0.9802, 0.8157, 0.7154], ["Tm", 0.9571, 0.3239, 0.7959], ["O", 0.0024, 0.5171, 0.959], ["O", 0.6305, 0.9954, 0.7476], ["N", 0.1562, 0.3426, 0.9512], ["O", 0.7173, 0.2138, 0.7007], ["O", 0.1508, 0.0719, 0.8955], ["Al", 0.8261, 0.1813, 0.8942], ["Tm", 0.4121, 0.9552, 0.756], ["Tm", 0.1769, 0.1977, 0.6734], ["O", 0.8233, 0.3894, 0.8179], ["O", 0.664, 0.333, 0.6584], ["Tm", 0.6668, 0.8745, 0.8885], ["O", 0.6498, 0.507, 0.838], ["Tm", 0.2827, 0.0725, 0.8167], ["O", 0.34, 0.9338, 0.9031], ["O", 0.8196, 0.8297, 0.9055], ["O", 0.3253, 0.2912, 0.8271], ["Tm", 0.4981, 0.6609, 0.6786], ["O", 0.203, 0.8983, 0.7769], ["N", 0.1281, 0.6392, 0.7025], ["O", 0.2846, 0.4107, 0.8846], ["O", 0.8496, 0.6626, 0.6612], ["O", 0.4779, 0.7342, 0.9073], ["N", 0.4041, 0.633, 0.8324], ["Tm", 0.4101, 0.8368, 0.9367], ["O", 0.6939, 0.8222, 0.9596], ["Tm", 0.4779, 0.1689, 0.6906], ["O", 0.1701, 0.1686, 0.719], ["Tm", 0.519, 0.3286, 0.941], ["O", 0.8415, 0.2104, 0.9597], ["Tm", 0.5594, 0.7698, 0.7477], ["O", 0.7525, 0.8454, 0.8443], ["O", 0.971, 0.337, 0.908], ["Tm", 0.9666, 0.9465, 0.8693], ["Tm", 0.868, 0.9685, 0.8015], ["O", 0.3371, 0.1682, 0.6576], ["O", 0.6871, 0.0512, 0.9145], ["O", 0.3086, 0.6429, 0.6585], ["O", 0.4778, 0.8086, 0.7071], ["Al", 0.8099, 0.31, 0.6687], ["Tm", 0.3053, 0.8198, 0.6844], ["O", 0.0441, 0.7568, 0.9122], ["Tm", 0.6123, 0.6637, 0.8219], ["O", 0.4891, 0.0034, 0.6602], ["Al", 0.9997, 0.3616, 0.9467], ["O", 0.9594, 0.974, 0.7602], ["O", 0.9159, 0.0975, 0.8827], ["Tm", 0.8614, 0.86, 0.6827], ["O", 0.8629, 0.6823, 0.9595], ["O", 0.4092, 0.5504, 0.756], ["O", 0.5535, 0.1821, 0.7428], ["O", 0.7736, 0.2638, 0.8696], ["N", 0.9689, 0.4764, 0.6594], ["O", 0.9969, 0.6466, 0.8471], ["Al", 0.75, 0.4939, 0.8086], ["O", 0.8448, 0.0175, 0.7069], ["Tm", 0.6641, 0.1737, 0.8309], ["Tm", 0.4348, 0.8433, 0.8251], ["Tm", 0.2739, 0.5412, 0.7891], ["O", 0.3323, 0.1559, 0.9589], ["O", 0.6772, 0.3129, 0.9628]]}, "structure_after_r2scan": {"lattice_angstrom": [[9.567, 5.524, 0.0], [-9.567, 5.524, 0.0], [0.0, 0.0, 45.483]], "sites_fractional": [["Ga", 0.9915, 0.4877, 0.617], ["Ga", 0.1605, 0.8249, 0.6168], ["Ga", 0.9982, 0.9961, 0.6161], ["Ga", 0.1658, 0.3363, 0.615], ["Ga", 0.3272, 0.6592, 0.6169], ["Ga", 0.3321, 0.1603, 0.6176], ["Ga", 0.5022, 0.4948, 0.6163], ["Ga", 0.6669, 0.8281, 0.6185], ["Ga", 0.4963, 0.9953, 0.6195], ["Ga", 0.6602, 0.3279, 0.6163], ["Ga", 0.8319, 0.6605, 0.6184], ["Ga", 0.8297, 0.1577, 0.6142], ["N", 0.1603, 0.6569, 0.6028], ["N", 0.3293, 0.9926, 0.6038], ["N", 0.1671, 0.1661, 0.6035], ["N", 0.3367, 0.499, 0.6023], ["N", 0.4966, 0.8291, 0.6043], ["N", 0.4956, 0.3259, 0.6024], ["N", 0.6688, 0.6626, 0.6028], ["N", 0.8313, 0.993, 0.6019], ["N", 0.6601, 0.1608, 0.6027], ["N", 0.8281, 0.4946, 0.6029], ["N", 0.9959, 0.8275, 0.603], ["N", 0.9961, 0.3268, 0.6013], ["Ga", 0.166, 0.6653, 0.56], ["Ga", 0.3334, 0.9991, 0.5605], ["Ga", 0.1671, 0.1668, 0.5601], ["Ga", 0.3344, 0.5006, 0.5596], ["Ga", 0.4998, 0.8333, 0.5609], ["Ga", 0.4994, 0.3325, 0.5597], ["Ga", 0.6678, 0.6668, 0.5602], ["Ga", 0.8328, 0.9985, 0.5595], ["Ga", 0.6648, 0.1656, 0.5599], ["Ga", 0.8328, 0.5, 0.56], ["Ga", 0.999, 0.832, 0.56], ["Ga", 0.9996, 0.3331, 0.5591], ["N", 0.0, 0.5, 0.5457], ["N", 0.1667, 0.8333, 0.5457], ["N", 0.0, 0.0, 0.5457], ["N", 0.1667, 0.3333, 0.5457], ["N", 0.3333, 0.6667, 0.5457], ["N", 0.3333, 0.1667, 0.5457], ["N", 0.5, 0.5, 0.5457], ["N", 0.6667, 0.8333, 0.5457], ["N", 0.5, 0.0, 0.5457], ["N", 0.6667, 0.3333, 0.5457], ["N", 0.8333, 0.6667, 0.5457], ["N", 0.8333, 0.1667, 0.5457], ["Ga", 0.0, 0.5, 0.5027], ["Ga", 0.1667, 0.8333, 0.5027], ["Ga", 0.0, 0.0, 0.5027], ["Ga", 0.1667, 0.3333, 0.5027], ["Ga", 0.3333, 0.6667, 0.5027], ["Ga", 0.3333, 0.1667, 0.5027], ["Ga", 0.5, 0.5, 0.5027], ["Ga", 0.6667, 0.8333, 0.5027], ["Ga", 0.5, 0.0, 0.5027], ["Ga", 0.6667, 0.3333, 0.5027], ["Ga", 0.8333, 0.6667, 0.5027], ["Ga", 0.8333, 0.1667, 0.5027], ["N", 0.1667, 0.6667, 0.4886], ["N", 0.3333, 1.0, 0.4886], ["N", 0.1667, 0.1667, 0.4886], ["N", 0.3333, 0.5, 0.4886], ["N", 0.5, 0.8333, 0.4886], ["N", 0.5, 0.3333, 0.4886], ["N", 0.6667, 0.6667, 0.4886], ["N", 0.8333, 1.0, 0.4886], ["N", 0.6667, 0.1667, 0.4886], ["N", 0.8333, 0.5, 0.4886], ["N", 0.0, 0.8333, 0.4886], ["N", 1.0, 0.3333, 0.4886], ["Ga", 0.1667, 0.6667, 0.4456], ["Ga", 0.3333, 1.0, 0.4456], ["Ga", 0.1667, 0.1667, 0.4456], ["Ga", 0.3333, 0.5, 0.4456], ["Ga", 0.5, 0.8333, 0.4456], ["Ga", 0.5, 0.3333, 0.4456], ["Ga", 0.6667, 0.6667, 0.4456], ["Ga", 0.8333, 1.0, 0.4456], ["Ga", 0.6667, 0.1667, 0.4456], ["Ga", 0.8333, 0.5, 0.4456], ["Ga", 0.0, 0.8333, 0.4456], ["Ga", 1.0, 0.3333, 0.4456], ["N", 0.0, 0.5, 0.4315], ["N", 0.1667, 0.8333, 0.4315], ["N", 0.0, 0.0, 0.4315], ["N", 0.1667, 0.3333, 0.4315], ["N", 0.3333, 0.6667, 0.4315], ["N", 0.3333, 0.1667, 0.4315], ["N", 0.5, 0.5, 0.4315], ["N", 0.6667, 0.8333, 0.4315], ["N", 0.5, 0.0, 0.4315], ["N", 0.6667, 0.3333, 0.4315], ["N", 0.8333, 0.6667, 0.4315], ["N", 0.8333, 0.1667, 0.4315], ["Ga", 0.0, 0.5, 0.3885], ["Ga", 0.1667, 0.8333, 0.3885], ["Ga", 0.0, 0.0, 0.3885], ["Ga", 0.1667, 0.3333, 0.3885], ["Ga", 0.3333, 0.6667, 0.3885], ["Ga", 0.3333, 0.1667, 0.3885], ["Ga", 0.5, 0.5, 0.3885], ["Ga", 0.6667, 0.8333, 0.3885], ["Ga", 0.5, 0.0, 0.3885], ["Ga", 0.6667, 0.3333, 0.3885], ["Ga", 0.8333, 0.6667, 0.3885], ["Ga", 0.8333, 0.1667, 0.3885], ["N", 0.1667, 0.6667, 0.3744], ["N", 0.3333, 1.0, 0.3744], ["N", 0.1667, 0.1667, 0.3744], ["N", 0.3333, 0.5, 0.3744], ["N", 0.5, 0.8333, 0.3744], ["N", 0.5, 0.3333, 0.3744], ["N", 0.6667, 0.6667, 0.3744], ["N", 0.8333, 1.0, 0.3744], ["N", 0.6667, 0.1667, 0.3744], ["N", 0.8333, 0.5, 0.3744], ["N", 0.0, 0.8333, 0.3744], ["N", 1.0, 0.3333, 0.3744], ["H", 0.3333, 1.0, 0.352], ["H", 0.1667, 0.1667, 0.352], ["H", 0.3333, 0.5, 0.352], ["H", 0.5, 0.8333, 0.352], ["H", 0.6667, 0.6667, 0.352], ["H", 0.6667, 0.1667, 0.352], ["H", 0.8333, 0.5, 0.352], ["H", 0.0, 0.8333, 0.352], ["H", 1.0, 0.3333, 0.352], ["Ga", 0.0039, 0.5097, 0.0005], ["Ga", 0.17, 0.8393, 0.0027], ["Ga", 0.0043, 0.0084, 0.9968], ["Ga", 0.1716, 0.3414, 0.9951], ["Ga", 0.3338, 0.6668, 0.9986], ["Ga", 0.3338, 0.1733, 0.9999], ["Ga", 0.4994, 0.5074, 0.0014], ["Ga", 0.6727, 0.8385, 0.9999], ["Ga", 0.5022, 0.0067, 0.0033], ["Ga", 0.6733, 0.3379, 0.0027], ["Ga", 0.8382, 0.6737, 0.0006], ["Ga", 0.8365, 0.1748, 0.0003], ["N", 0.1707, 0.6714, 0.0144], ["N", 0.3353, 0.0074, 0.015], ["N", 0.1669, 0.1734, 0.0126], ["N", 0.3315, 0.5026, 0.0145], ["N", 0.5032, 0.8364, 0.0133], ["N", 0.5037, 0.3386, 0.014], ["N", 0.6714, 0.6721, 0.0142], ["N", 0.8382, 0.0078, 0.013], ["N", 0.6709, 0.1708, 0.016], ["N", 0.8384, 0.5084, 0.0144], ["N", 0.0025, 0.8421, 0.0143], ["N", 0.0041, 0.342, 0.0131], ["Ga", 0.1676, 0.6667, 0.0572], ["Ga", 0.3334, 0.0015, 0.0577], ["Ga", 0.1658, 0.1677, 0.0559], ["Ga", 0.3316, 0.4994, 0.0567], ["Ga", 0.5002, 0.8325, 0.0567], ["Ga", 0.4998, 0.3336, 0.057], ["Ga", 0.6673, 0.6673, 0.0571], ["Ga", 0.8347, 0.0013, 0.0564], ["Ga", 0.668, 0.1672, 0.0581], ["Ga", 0.8346, 0.5017, 0.0575], ["Ga", 1.0, 0.8353, 0.057], ["Ga", 0.0017, 0.3347, 0.0563], ["N", 0.0, 0.5, 0.0712], ["N", 0.1667, 0.8333, 0.0712], ["N", 0.0, 0.0, 0.0712], ["N", 0.1667, 0.3333, 0.0712], ["N", 0.3333, 0.6667, 0.0712], ["N", 0.3333, 0.1667, 0.0712], ["N", 0.5, 0.5, 0.0712], ["N", 0.6667, 0.8333, 0.0712], ["N", 0.5, 0.0, 0.0712], ["N", 0.6667, 0.3333, 0.0712], ["N", 0.8333, 0.6667, 0.0712], ["N", 0.8333, 0.1667, 0.0712], ["Ga", 0.0, 0.5, 0.1142], ["Ga", 0.1667, 0.8333, 0.1142], ["Ga", 0.0, 0.0, 0.1142], ["Ga", 0.1667, 0.3333, 0.1142], ["Ga", 0.3333, 0.6667, 0.1142], ["Ga", 0.3333, 0.1667, 0.1142], ["Ga", 0.5, 0.5, 0.1142], ["Ga", 0.6667, 0.8333, 0.1142], ["Ga", 0.5, 0.0, 0.1142], ["Ga", 0.6667, 0.3333, 0.1142], ["Ga", 0.8333, 0.6667, 0.1142], ["Ga", 0.8333, 0.1667, 0.1142], ["N", 0.1667, 0.6667, 0.1283], ["N", 0.3333, 1.0, 0.1283], ["N", 0.1667, 0.1667, 0.1283], ["N", 0.3333, 0.5, 0.1283], ["N", 0.5, 0.8333, 0.1283], ["N", 0.5, 0.3333, 0.1283], ["N", 0.6667, 0.6667, 0.1283], ["N", 0.8333, 1.0, 0.1283], ["N", 0.6667, 0.1667, 0.1283], ["N", 0.8333, 0.5, 0.1283], ["N", 0.0, 0.8333, 0.1283], ["N", 1.0, 0.3333, 0.1283], ["Ga", 0.1667, 0.6667, 0.1713], ["Ga", 0.3333, 1.0, 0.1713], ["Ga", 0.1667, 0.1667, 0.1713], ["Ga", 0.3333, 0.5, 0.1713], ["Ga", 0.5, 0.8333, 0.1713], ["Ga", 0.5, 0.3333, 0.1713], ["Ga", 0.6667, 0.6667, 0.1713], ["Ga", 0.8333, 1.0, 0.1713], ["Ga", 0.6667, 0.1667, 0.1713], ["Ga", 0.8333, 0.5, 0.1713], ["Ga", 0.0, 0.8333, 0.1713], ["Ga", 1.0, 0.3333, 0.1713], ["N", 0.0, 0.5, 0.1854], ["N", 0.1667, 0.8333, 0.1854], ["N", 0.0, 0.0, 0.1854], ["N", 0.1667, 0.3333, 0.1854], ["N", 0.3333, 0.6667, 0.1854], ["N", 0.3333, 0.1667, 0.1854], ["N", 0.5, 0.5, 0.1854], ["N", 0.6667, 0.8333, 0.1854], ["N", 0.5, 0.0, 0.1854], ["N", 0.6667, 0.3333, 0.1854], ["N", 0.8333, 0.6667, 0.1854], ["N", 0.8333, 0.1667, 0.1854], ["Ga", 0.0, 0.5, 0.2284], ["Ga", 0.1667, 0.8333, 0.2284], ["Ga", 0.0, 0.0, 0.2284], ["Ga", 0.1667, 0.3333, 0.2284], ["Ga", 0.3333, 0.6667, 0.2284], ["Ga", 0.3333, 0.1667, 0.2284], ["Ga", 0.5, 0.5, 0.2284], ["Ga", 0.6667, 0.8333, 0.2284], ["Ga", 0.5, 0.0, 0.2284], ["Ga", 0.6667, 0.3333, 0.2284], ["Ga", 0.8333, 0.6667, 0.2284], ["Ga", 0.8333, 0.1667, 0.2284], ["N", 0.1667, 0.6667, 0.2425], ["N", 0.3333, 1.0, 0.2425], ["N", 0.1667, 0.1667, 0.2425], ["N", 0.3333, 0.5, 0.2425], ["N", 0.5, 0.8333, 0.2425], ["N", 0.5, 0.3333, 0.2425], ["N", 0.6667, 0.6667, 0.2425], ["N", 0.8333, 1.0, 0.2425], ["N", 0.6667, 0.1667, 0.2425], ["N", 0.8333, 0.5, 0.2425], ["N", 0.0, 0.8333, 0.2425], ["N", 1.0, 0.3333, 0.2425], ["H", 0.3333, 1.0, 0.2649], ["H", 0.1667, 0.1667, 0.2649], ["H", 0.3333, 0.5, 0.2649], ["H", 0.5, 0.8333, 0.2649], ["H", 0.6667, 0.6667, 0.2649], ["H", 0.6667, 0.1667, 0.2649], ["H", 0.8333, 0.5, 0.2649], ["H", 0.0, 0.8333, 0.2649], ["H", 1.0, 0.3333, 0.2649], ["Tm", 0.9964, 0.4809, 0.7354], ["Tm", 0.811, 0.6673, 0.7498], ["Al", 0.1493, 0.2143, 0.8206], ["O", 0.5131, 0.0256, 0.9629], ["O", 0.9882, 0.9953, 0.9554], ["Al", 0.7051, 0.1679, 0.7382], ["Tm", 0.466, 0.3308, 0.8677], ["O", 0.5193, 0.4556, 0.9053], ["Al", 0.0041, 0.6374, 0.6747], ["O", 0.4743, 0.1369, 0.8582], ["O", 0.5263, 0.4958, 0.6562], ["O", 0.7004, 0.7435, 0.7787], ["O", 0.0829, 0.5375, 0.7807], ["O", 0.6283, 0.423, 0.7841], ["Tm", 0.0916, 0.7051, 0.8074], ["O", 0.1665, 0.83, 0.9625], ["O", 0.4225, 0.7773, 0.7817], ["N", 0.6709, 0.8207, 0.6594], ["O", 0.4637, 0.3362, 0.7103], ["O", 0.3263, 0.9687, 0.7185], ["O", 0.3485, 0.671, 0.9585], ["Tm", 0.2123, 0.7445, 0.8794], ["O", 0.5079, 0.1082, 0.7983], ["O", 0.7956, 0.0856, 0.8093], ["O", 0.8071, 0.1516, 0.654], ["O", 0.291, 0.8402, 0.836], ["O", 0.0128, 0.0029, 0.6565], ["Tm", 0.3227, 0.3248, 0.7463], ["O", 0.534, 0.1841, 0.9163], ["Tm", 0.9732, 0.4242, 0.8644], ["O", 0.5852, 0.9657, 0.8613], ["Tm", 0.667, 0.9856, 0.6859], ["Tm", 0.2859, 0.0003, 0.9326], ["O", 0.8166, 0.5035, 0.7236], ["Tm", 0.6616, 0.4837, 0.6897], ["N", 0.1366, 0.2805, 0.7803], ["Tm", 0.1054, 0.1937, 0.9182], ["Tm", 0.9836, 0.1487, 0.7391], ["O", 0.1394, 0.7902, 0.6565], ["Al", 0.2505, 0.4587, 0.8604], ["O", 0.8696, 0.2623, 0.7532], ["Tm", 0.3698, 0.5215, 0.9258], ["O", 0.1904, 0.5489, 0.884], ["O", 0.6609, 0.6631, 0.714], ["Al", 0.5218, 0.248, 0.7753], ["N", 0.0682, 0.0132, 0.8313], ["Al", 0.8387, 0.8342, 0.9437], ["O", 0.0915, 0.3605, 0.711], ["O", 0.4869, 0.503, 0.9618], ["O", 0.3407, 0.1757, 0.7717], ["Al", 0.0202, 0.6931, 0.9443], ["O", 0.8809, 0.6419, 0.7953], ["O", 0.1668, 0.3569, 0.6555], ["Al", 0.5302, 0.0621, 0.8883], ["Al", 0.1299, 0.4747, 0.6783], ["Al", 0.656, 0.1718, 0.9447], ["N", 0.0951, 0.3479, 0.837], ["Tm", 0.1378, 0.9636, 0.7446], ["O", 0.9738, 0.7998, 0.7199], ["Tm", 0.9511, 0.2957, 0.798], ["O", 0.0023, 0.5264, 0.9568], ["O", 0.6284, 0.9881, 0.7437], ["N", 0.1529, 0.3505, 0.954], ["O", 0.7162, 0.2051, 0.7007], ["O", 0.1832, 0.0617, 0.9014], ["Al", 0.8284, 0.1544, 0.8957], ["Tm", 0.4219, 0.9561, 0.7601], ["Tm", 0.17, 0.1875, 0.6755], ["O", 0.8233, 0.3686, 0.8205], ["O", 0.6601, 0.3209, 0.6584], ["Tm", 0.6821, 0.8388, 0.8811], ["O", 0.6452, 0.4801, 0.8403], ["Tm", 0.2989, 0.0527, 0.8205], ["O", 0.3847, 0.9105, 0.9053], ["O", 0.8253, 0.8035, 0.9059], ["O", 0.3265, 0.2655, 0.8302], ["Tm", 0.4959, 0.6459, 0.6784], ["O", 0.2142, 0.892, 0.7813], ["N", 0.1214, 0.6206, 0.702], ["O", 0.2654, 0.3544, 0.8889], ["O", 0.8513, 0.6507, 0.6616], ["O", 0.4976, 0.7201, 0.904], ["N", 0.3851, 0.5828, 0.8338], ["Tm", 0.5085, 0.849, 0.9391], ["O", 0.6898, 0.8368, 0.9588], ["Tm", 0.4699, 0.1559, 0.692], ["O", 0.1643, 0.1458, 0.7209], ["Tm", 0.5266, 0.3541, 0.9421], ["O", 0.8337, 0.2142, 0.9599], ["Tm", 0.5596, 0.7569, 0.7486], ["O", 0.6842, 0.787, 0.8363], ["O", 0.9705, 0.3103, 0.9091], ["Tm", 0.0103, 0.9167, 0.8782], ["Tm", 0.8606, 0.9299, 0.8054], ["O", 0.3314, 0.1585, 0.6585], ["O", 0.6709, 0.0556, 0.9156], ["O", 0.307, 0.6332, 0.6585], ["O", 0.4718, 0.7853, 0.7076], ["Al", 0.8047, 0.2964, 0.6684], ["Tm", 0.3032, 0.8066, 0.6867], ["O", 0.0718, 0.7667, 0.9088], ["Tm", 0.5713, 0.5865, 0.8116], ["O", 0.4844, 0.9922, 0.6614], ["Al", 0.997, 0.3643, 0.9465], ["O", 0.9639, 0.9692, 0.764], ["O", 0.9075, 0.0547, 0.8881], ["Tm", 0.8629, 0.8451, 0.6849], ["O", 0.8689, 0.6978, 0.959], ["O", 0.4268, 0.5339, 0.7657], ["O", 0.5615, 0.187, 0.7439], ["O", 0.7679, 0.2381, 0.8726], ["N", 0.9665, 0.4604, 0.6589], ["O", 0.0255, 0.6304, 0.8512], ["Al", 0.7596, 0.4819, 0.8127], ["O", 0.847, 0.0048, 0.7074], ["Tm", 0.6629, 0.1501, 0.8322], ["Tm", 0.4669, 0.8057, 0.828], ["Tm", 0.26, 0.5127, 0.7924], ["O", 0.3338, 0.1785, 0.9591], ["O", 0.6831, 0.3292, 0.9624]]}, "definitions": "The barrier for holes is the channel's valence edge less the insulator's, and that for electrons is the insulator's conduction edge less the channel's. By our own rule, the glass's valence edge passes over one filled level for every 20 anions, which in oxides usually puts it 0.2 to 0.7 eV under the highest, and with nitrogen can put it further. Its conduction edge passes over up to as many empty levels that are spread over fewer than ten atoms.", "run_times": ["r²SCAN and HSE06 on the channel's crystal in our DFT code (4 atoms): 11 s on 16 vCPUs (Intel Xeon).", "melt, quench and vibrations of the glass with PET-MAD, 6 runs (107 atoms): 1,697 to 2,006 s each on 4 vCPUs (AMD EPYC).", "r²SCAN relaxation of the glass in our DFT code, 6 runs (107 atoms): 151 to 962 s each on 16 vCPUs (AMD EPYC, Intel Xeon).", "levels of the glass in our DFT code, once with HSE06 and twice with dielectric-dependent PBE0, 6 runs (107 atoms): 214 to 385 s each on 16 vCPUs (AMD EPYC).", "melt and quench of the insulator on the channel with PET-MAD, 10 runs (288 atoms): 825 to 2,840 s each on 16 vCPUs (AMD EPYC, Intel Xeon).", "r²SCAN relaxation of the stack in our DFT code, 10 runs (378 atoms): 427 to 749 s each on 16 vCPUs (AMD EPYC, Intel Xeon)."]}